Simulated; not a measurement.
{"formula": "RbMnRu2O8", "space_group": "P-1", "property": "orbital make-up of the electronic states", "method": {"name": "r²SCAN, with Löwdin's projections of the states", "program": "our DFT code", "known_error": "In our tests on 61 crystals, our DFT code and VASP agreed within 0.05 eV on a centre and 1 point on a share nine times in ten, but another choice of orbitals often changes a share by 10 to 60% of itself, and typically moves a centre by 0.1 eV, or by 0.3 for an early metal's d and 0.7 for a metal's p."}, "notes": ["Our DFT code projects the states on free atoms' orbitals, made orthogonal by Löwdin's method, and our own script averages over energy, so counts and shares are approximate.", "A shell's centre is the mean energy of the middle 80% of its filled states, over all its element's atoms, and its marks are the means around their 10% and 90% points. Its count includes its share of the bonds, so a formally empty shell has one too.", "What a shell has below the lowest energy that is counted, as in the 2s bands of N, O and F, is left out, so its count can be short.", "Energies are from the valence-band top, and states are counted down to −12 eV, or −17 for Rb 4p. A shell may have gaps between its marks, so its centre is a mean and needn't be a level. Weight in a distant band can pull a mark far out, and the centre too.", "The shares of the highest filled and the lowest empty state are means over any states that are degenerate with them. Those within 0.3 eV can differ, since a flatter band nearby can outweigh that state.", "The rest of the states lies in shells that aren't named, such as most elements' outer s, or in no orbital, as between the atoms. Most metals' empty p shells aren't projected on, so their neighbours' counts and shares take in part of that weight.", "These states are calculated without spin–orbit coupling, which would split Rb 4p.", "The remaining notes are on the crystal's structure and ground state.", "r²SCAN can choose the wrong magnetic order, or give one to a crystal that really has none."], "caution": "The crystal's structure or ground state is in some doubt; see the notes after the results.", "values": {"filled_shells": {"Rb 4p": {"electrons_per_atom": 6.0, "centre_eV": -10.16, "lower_mark_eV": -10.2, "upper_mark_eV": -9.9}, "Mn 3d": {"electrons_per_atom": 4.9, "centre_eV": -3.46, "lower_mark_eV": -6.7, "upper_mark_eV": -0.9}, "Ru 4d": {"electrons_per_atom": 5.5, "centre_eV": -5.76, "lower_mark_eV": -7.3, "upper_mark_eV": -0.7}, "O 2p": {"electrons_per_atom": 4.8, "centre_eV": -4.33, "lower_mark_eV": -7.0, "upper_mark_eV": -2.0}}, "shares_within_0.3_eV_of_the_valence_band_top_percent": {"O 2p": 52, "Ru 4d": 33, "Mn 3d": 11, "the rest": 4}, "shares_within_0.3_eV_of_the_conduction_band_bottom_percent": {"O 2p": 42, "Ru 4d": 34, "Mn 3d": 19, "the rest": 5}, "shares_of_the_highest_filled_state_percent": {"O 2p": 59, "Ru 4d": 39, "the rest": 2}, "shares_of_the_lowest_empty_state_percent": {"O 2p": 38, "Ru 4d": 29, "Mn 3d": 27, "the rest": 6}}, "structure": {"cell": {"a": 4.953, "b": 5.041, "c": 8.169, "alpha": 82.17, "beta": 83.25, "gamma": 70.14}, "sites": [["Rb", "1a", 0, 0, 0], ["Mn", "1b", 0, 0, 0.5], ["Ru", "2i", 0.396, 0.3921, 0.297], ["O", "2i", 0.2253, 0.7706, 0.6806], ["O", "2i", 0.2291, 0.2361, 0.4733], ["O", "2i", 0.2717, 0.7579, 0.3228], ["O", "2i", 0.308, 0.3373, 0.1095]], "relaxed_in": "r²SCAN", "starting_structure": "a calculated one from the Alexandria database"}, "ground_state": {"method": "r²SCAN", "program": "our DFT code", "energy_above_hull_meV_per_atom": 147, "magnetic_order": "antiferromagnetic"}, "notes_on_the_results": {"notes": ["The highest energy at which Rb 4p holds most of the states is −10.03 eV, and the next band begins 2.15 eV above that.", "The remaining notes are on the crystal's structure and ground state.", "The crystal's relaxation began in space group C2/m with 12 atoms in the primitive cell, and didn't keep that symmetry.", "Without a U, the gap in r²SCAN of a compound with moments on an open d shell can be several times too narrow.", "The ground state leaves out spin–orbit coupling, which is strong on Ru, and can change or remove the moments, and with them the order and any gap."]}, "run_times": {"this_property": ["Our DFT code, r²SCAN single point with density of states (24 atoms, 96 k-points, 504-point k-mesh for the density of states, spin-polarised): 2.3 min on 16 vCPUs (Intel Xeon)."]}}